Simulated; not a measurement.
{"formula": "HfNi2Si2", "space_group": "I4/mmm", "property": "phonon-limited electrical resistivity", "method": {"name": "Harmonic phonons and their coupling to the electrons by linear response in PBEsol, with spin–orbit coupling, and then the Boltzmann equation, whose result our own script scales to the converged plasma energy", "program": "dft", "known_error": "In our tests on 16 heavy metals it gave 0.6 to 1.3 times the measured resistivities, and typically 0.85 times."}, "notes": ["The mesh of phonons stands for a supercell 11 Å wide. The electrons' smearing of 0.4 eV, with which the phonons were calculated, can hide a weak charge-density wave. For the sums over the Fermi surface, the phonons and their coupling were interpolated onto a much denser mesh.", "The resistivity that is given without an axis is the inverse of the conductivity's mean over directions, the mean free path is a mean too, and the plasma energy a root mean square.", "In our tests on 19 superconductors, which were without spin–orbit coupling, λ in PBEsol missed the value inferred from experiment by a factor of 1.4 on average.", "It's in PBEsol since we don't run r²SCAN's linear response with spin–orbit coupling."], "caution": "Some of these results are doubtful; see the notes after them.", "structure": {"cell": {"a": 3.727, "c": 9.607}, "sites": [["Hf", "2a", 0, 0, 0], ["Ni", "4d", 0, 0.5, 0.25], ["Si", "4e", 0, 0, 0.3802]], "relaxed_in": "r²SCAN", "starting_structure": "a calculated one from the Materials Project"}, "values": {"resistivity_300K_microohm_cm": 12, "resistivity_by_axis_300K_microohm_cm": {"a": 15, "c": 8.6}, "resistivity_rise_300K_percent_per_K": 0.38, "resistivity_77K_microohm_cm": 1.8, "resistivity_of_8nm_wire_along_best_of_three_axes_300K_microohm_cm": 17, "current_weighted_mean_free_path_300K_nm": 8.7, "drude_lifetime_300K_fs": 14, "electronic_thermal_conductivity_by_wiedemann_franz_300K_W_per_m_K": 61, "plasma_energy_eV": 5.4, "plasma_energy_by_axis_eV": {"a": 4.7, "c": 6.5}, "root_mean_square_fermi_speed_1e6_m_per_s": 0.55, "states_of_both_spins_at_fermi_level_per_eV_per_atom": 0.49, "electron_phonon_coupling_lambda": 0.29, "transport_electron_phonon_coupling": 0.32, "phonon_energy_below_which_half_of_the_transport_coupling_lies_meV": 16, "phonon_energy_below_which_half_of_the_resistivity_at_77K_lies_meV": 15}, "ground_state": {"method": "r²SCAN", "program": "dft", "energy_above_hull_meV_per_atom": 0, "magnetic_order": "none"}, "notes_on_the_results": {"notes": ["The values aren't for the structure given, but for the one to which it relaxes again in PBEsol without spin–orbit coupling, where its volume is 0.8% smaller.", "In μΩ cm, the resistivity is 1207 times the transport coupling, λ_tr, over the square of the plasma energy in eV, times 0.93 for how fully 300 K excites the phonons, and times 0.97 for the rest: the current favours the states that scatter least, and the bands change within kT of the Fermi level. The rise with temperature and the value at 77 K are by Ziman's formula, which at 77 K lay 10 to 80% above the full Boltzmann equation in our tests.", "The wire is a square one along c, the best of three directions at right angles, whose walls scatter every electron diffusely. Wires in other directions may differ: in our two tests on cubic metals, they gave up to 7% more in NiAl, and about twice as much in ReO₃.", "The mean free path isn't scaled to the converged plasma energy, and its convergence with the mesh for the Fermi surface wasn't checked. With an eighth of the points on the mesh for the Fermi surface, the resistivity comes out within 1%, and the wire's differs by 1%. The full mesh's density of states is within 3% of the converged one. The phonons' own mesh wasn't refined. The phonons were calculated directly at none of the wavevectors that would double the primitive cell, so an instability there could be missed."]}, "run_times": {"this_property": ["PBEsol single point, 2 runs (5 atoms): 3 s (147 k-points) and 6 s (1,600 k-points) on 4 vCPUs (AMD EPYC 9R45).", "PBEsol relaxation (5 atoms, 576 k-points, 6 steps): 9 s on 4 vCPUs (Intel Xeon 6975P-C).", "PBEsol+SOC DFPT electron–phonon coupling with its ground state, Boltzmann resistivity and Eliashberg equations (5 atoms, 9×9×9 k-mesh, 3×3×3 q-mesh, 22×22×22 fine k- and q-mesh): 61 min on 60 vCPUs (Intel Xeon).", "Together these used 61 vCPU-hours."]}}